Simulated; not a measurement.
{"formula": "BaSr5Po6", "space_group": "C2/m", "property": "electric field gradients and quadrupole couplings", "method": {"name": "r²SCAN+rVV10", "program": "dft", "known_error": "In our tests on 74 crystals, 83 quadrupole couplings of various elements lay typically 10% from the measured ones, and within 25% four times in five, though small ones can be far off."}, "notes": ["The gradients are for atoms at rest. Vzz is the tensor's principal value of largest size. A coupling is the size of eQVzz/h, for the isotope's tabulated quadrupole moment Q (Stone, IAEA, INDC(NDS)-0833, 2021). A site's number counts its element's sites in the structure's order.", "Spin–orbit coupling is left out, which can move the gradients at and beside Po. In our tests it moved some heavy elements' by next to nothing, and Bi's in Bi₂Se₃ by over half.", "We haven't compared a gradient at Po1 and Po2 with measurement, so the known error doesn't cover it.", "The remaining notes are on the crystal's structure and ground state.", "Nearly all the compounds of Po from which the hull is built are copies of like elements' compounds, so a missing competing phase is likelier than usual.", "Without spin–orbit coupling, the gap in r²SCAN+rVV10 of a compound of Pb, Bi or Po can be far wider than the real one, as it is in PbTe and Bi₂Te₃.", "With spin–orbit coupling a gap in r²SCAN+rVV10 is usually too narrow, so it needn't be nearer the real one than the gap without."], "structure": {"cell": {"a": 8.415, "b": 14.575, "c": 8.414, "beta": 109.49}, "sites": [["Ba", "2a", 0, 0, 0], ["Sr", "2d", 0, 0.5, 0.5], ["Sr", "4g", 0, 0.3327, 0], ["Sr", "4h", 0, 0.1649, 0.5], ["Po", "4i", 0.2562, 0, 0.7464], ["Po", "8j", 0.2447, 0.3298, 0.7455]], "relaxed_in": "r²SCAN+rVV10", "starting_structure": "a guess, made by putting other elements into another crystal's structure, with its cell estimated from like compounds, by learned potentials and a fit to DFT's volumes"}, "values": {"sites": {"Ba": {"Vzz_1e21_V_per_m2": 0.191, "asymmetry": 0.63, "Vzz_axis": "along c", "isotope": "137Ba", "quadrupole_coupling_size_MHz": 1.09, "highest_NQR_line_MHz": 0.581}, "Sr1": {"Vzz_1e21_V_per_m2": -1.35, "asymmetry": 0.35, "isotope": "87Sr", "quadrupole_coupling_size_MHz": 9.93, "highest_NQR_line_MHz": 1.64}, "Sr2": {"Vzz_1e21_V_per_m2": -0.21, "asymmetry": 0.21, "isotope": "87Sr", "quadrupole_coupling_size_MHz": 1.57, "highest_NQR_line_MHz": 0.261}, "Sr3": {"Vzz_1e21_V_per_m2": 0.71, "asymmetry": 0.11, "isotope": "87Sr", "quadrupole_coupling_size_MHz": 5.26, "highest_NQR_line_MHz": 0.877}, "Po1": {"Vzz_1e21_V_per_m2": -6.74, "asymmetry": 0.39}, "Po2": {"Vzz_1e21_V_per_m2": -6.55, "asymmetry": 0.22}}}, "ground_state": {"method": "r²SCAN+rVV10", "program": "dft", "energy_above_hull_meV_per_atom": 6, "magnetic_order": "none"}, "run_times": {"this_property": ["r²SCAN+rVV10 single point with electric field gradients (12 atoms, 100 k-points): 17 s on 16 vCPUs (Intel Xeon)."]}}